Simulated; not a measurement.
{"series": "A vacancy of O, in a stack of amorphous SiO₂ between Ru(0001) electrodes with 1.1 more O per nm², by its depth", "what_changes": "its depth", "about": "These values are gathered from the members' own records, and the series may have further members that aren't given here. A pair of members is compared in the methods that have both. The methods disagree on it if two put it in opposite orders, each by more than any stated margin, and it's otherwise too close to tell if one is within that margin. Signs are counted likewise. A percentage is null where the mean size is within the margin. Agreement between methods doesn't show that they're right.", "quantities": [{"quantity": "the formation energy at the electrode's Fermi level, with atoms from their elements, in eV", "methods_and_checks": ["Plane-wave PAW DFT, with waves that fade out about a cutoff of 510 eV and end at 561, a shifted 2×2×1 k-mesh and 0.2 eV of Gaussian smearing, extrapolated to none. The meta-GGA r²SCAN relaxed all the atoms, and so did the screened hybrid HSE06 for a defect that was put over 3.5 Å into the oxide. The other values, with the meta-GGA LAK's and the GGA PBEsol's, are single points on r²SCAN's structures. Each functional's last run had a search for lower electronic states, and a free spin unless a note says otherwise. A hybrid gives the oxide the widest gap of these, and is the least suited to the metal. Against 10 measured barriers for electrons, in stacks with stoichiometric interfaces, HSE06 was 1.34 eV off on average (42% of their size), mostly too low. That failed our check, as it did no better between like cases than predicting no change. Against 8 measured barriers for electrons, in stacks with oxidised interfaces, HSE06 was 0.80 eV off on average (25% of their size), mostly too low. That failed our check, as it did no better between like cases than predicting no change. A defect's shift of the barrier had the measured sign in 9 of 9 cases in HSE06, as a median over sites, though 7 of those medians were under 0.1 eV. No formation energy or size of a shift was checked. The members also differ in their sites' own bonding. The cell is neutral, so any charge on the defect comes from the electrodes, whose Fermi level sets it. Every value is for this cell's 10.5 × 10¹³ defects per cm², with no correction to a lone defect. Inside the oxide that density favours smaller charges, lowers a positive defect's levels and raises a negative one's. No value has vibrations or temperature."], "members": [{"member": "2.0 Å from the electrode's outer plane at interface 1, where O181 had one Ru and one Si", "note": "With a free spin HSE06 makes a false magnet of this electrode (0.32 μB on its average atom), so its values here have no spin.", "HSE06": 3.54, "LAK": 3.51, "r²SCAN": 3.68, "PBEsol": 3.42}, {"member": "3.8 Å from the electrode's outer plane at interface 1, in the amorphous SiO₂, where O184 had two Si", "note": "With a free spin HSE06 makes a false magnet of this electrode (0.32 μB on its average atom), so its values here have no spin.", "HSE06": 5.63, "LAK": 5.36, "r²SCAN": 5.67}, {"member": "6.0 Å from the electrode's outer plane at interface 1, in the amorphous SiO₂, where O86 had two Si", "note": "Its charge state is 0 in HSE06, LAK and r²SCAN. With a free spin HSE06 makes a false magnet of this electrode (0.32 μB on its average atom), so its values here have no spin.", "HSE06": 5.03, "LAK": 5.02, "r²SCAN": 5.16}, {"member": "8.3 Å from the electrode's outer plane at interface 1, in the amorphous SiO₂, where O132 had two Si", "note": "Its charge state is 0 in HSE06, LAK and r²SCAN. With a free spin HSE06 makes a false magnet of this electrode (0.32 μB on its average atom), so its values here have no spin.", "HSE06": 5.44, "LAK": 5.56, "r²SCAN": 5.6}, {"member": "10.3 Å from the electrode's outer plane at interface 2, in the amorphous SiO₂, where O147 had two Si", "note": "Its charge state is 0 in HSE06, LAK and r²SCAN. With a free spin HSE06 makes a false magnet of this electrode (0.32 μB on its average atom), so its values here have no spin.", "HSE06": 5.63, "LAK": 5.67, "r²SCAN": 5.77}, {"member": "8.0 Å from the electrode's outer plane at interface 2, in the amorphous SiO₂, where O150 had two Si", "note": "Its charge state is 0 in HSE06, LAK and r²SCAN. With a free spin HSE06 makes a false magnet of this electrode (0.32 μB on its average atom), so its values here have no spin.", "HSE06": 5.63, "LAK": 5.55, "r²SCAN": 5.71}, {"member": "6.4 Å from the electrode's outer plane at interface 2, in the amorphous SiO₂, where O175 had two Si", "note": "Its charge state is 0 in HSE06, LAK and r²SCAN. With a free spin HSE06 makes a false magnet of this electrode (0.32 μB on its average atom), so its values here have no spin.", "HSE06": 5.55, "LAK": 5.64, "r²SCAN": 5.71}, {"member": "3.8 Å from the electrode's outer plane at interface 2, in the amorphous SiO₂, where O121 had two Si", "note": "With a free spin HSE06 makes a false magnet of this electrode (0.32 μB on its average atom), so its values here have no spin.", "HSE06": 5.85, "LAK": 5.85, "r²SCAN": 5.95}, {"member": "1.8 Å from the electrode's outer plane at interface 2, where O183 had two Ru and one Si", "note": "With a free spin HSE06 makes a false magnet of this electrode (0.32 μB on its average atom), so its values here have no spin.", "HSE06": 4.18, "LAK": 4.35, "r²SCAN": 4.31, "PBEsol": 4.01}], "agreement": {"margin": 0.05, "all methods": {"on_each_member's_sign": {"agree": 9, "disagree": 0}, "on_each_pair's_order": {"agree": 28, "disagree": 3, "too_close_to_tell": 5}}, "LAK against HSE06": {"on_each_member's_sign": {"agree": 9, "disagree": 0}, "on_each_pair's_order": {"agree": 28, "disagree": 3, "too_close_to_tell": 5}, "mean_difference": 0.00333, "mean_absolute_difference_as_percent_of_the_mean_size": 1.7, "mean_absolute_difference_in_changes_between_members_as_percent_of_their_mean_size": 17.7}, "r²SCAN against HSE06": {"on_each_member's_sign": {"agree": 9, "disagree": 0}, "on_each_pair's_order": {"agree": 31, "disagree": 0, "too_close_to_tell": 5}, "mean_difference": 0.12, "mean_absolute_difference_as_percent_of_the_mean_size": 2.3, "mean_absolute_difference_in_changes_between_members_as_percent_of_their_mean_size": 5.4}, "PBEsol against HSE06": {"on_each_member's_sign": {"agree": 2, "disagree": 0}, "on_each_pair's_order": {"agree": 1, "disagree": 0}, "mean_difference": -0.145, "mean_absolute_difference_as_percent_of_the_mean_size": 3.8, "mean_absolute_difference_in_changes_between_members_as_percent_of_their_mean_size": 7.8}}}, {"quantity": "the shift of the electron barrier at the nearer interface, in eV", "methods_and_checks": ["Plane-wave PAW DFT, with waves that fade out about a cutoff of 510 eV and end at 561, a shifted 2×2×1 k-mesh and 0.2 eV of Gaussian smearing, extrapolated to none. The meta-GGA r²SCAN relaxed all the atoms, and so did the screened hybrid HSE06 for a defect that was put over 3.5 Å into the oxide. The other values, with the meta-GGA LAK's and the GGA PBEsol's, are single points on r²SCAN's structures. Each functional's last run had a search for lower electronic states, and a free spin unless a note says otherwise. A hybrid gives the oxide the widest gap of these, and is the least suited to the metal. Against 10 measured barriers for electrons, in stacks with stoichiometric interfaces, HSE06 was 1.34 eV off on average (42% of their size), mostly too low. That failed our check, as it did no better between like cases than predicting no change. Against 8 measured barriers for electrons, in stacks with oxidised interfaces, HSE06 was 0.80 eV off on average (25% of their size), mostly too low. That failed our check, as it did no better between like cases than predicting no change. A defect's shift of the barrier had the measured sign in 9 of 9 cases in HSE06, as a median over sites, though 7 of those medians were under 0.1 eV. No formation energy or size of a shift was checked. The members also differ in their sites' own bonding. The cell is neutral, so any charge on the defect comes from the electrodes, whose Fermi level sets it. Every value is for this cell's 10.5 × 10¹³ defects per cm², with no correction to a lone defect. Inside the oxide that density favours smaller charges, lowers a positive defect's levels and raises a negative one's. No value has vibrations or temperature."], "members": [{"member": "2.0 Å from the electrode's outer plane at interface 1, where O181 had one Ru and one Si", "note": "With a free spin HSE06 makes a false magnet of this electrode (0.32 μB on its average atom), so its values here have no spin.", "HSE06": 0.09, "LAK": 0.08, "r²SCAN": 0.09, "PBEsol": 0.11}, {"member": "3.8 Å from the electrode's outer plane at interface 1, in the amorphous SiO₂, where O184 had two Si", "note": "With a free spin HSE06 makes a false magnet of this electrode (0.32 μB on its average atom), so its values here have no spin.", "HSE06": 0.08, "LAK": 0.04, "r²SCAN": 0.04}, {"member": "3.8 Å from the electrode's outer plane at interface 2, in the amorphous SiO₂, where O121 had two Si", "note": "With a free spin HSE06 makes a false magnet of this electrode (0.32 μB on its average atom), so its values here have no spin.", "HSE06": 0.19, "LAK": 0.19, "r²SCAN": 0.18}, {"member": "1.8 Å from the electrode's outer plane at interface 2, where O183 had two Ru and one Si", "note": "With a free spin HSE06 makes a false magnet of this electrode (0.32 μB on its average atom), so its values here have no spin.", "HSE06": 0.34, "LAK": 0.32, "r²SCAN": 0.32, "PBEsol": 0.31}], "agreement": {"margin": 0.02, "all methods": {"on_each_member's_sign": {"agree": 4, "disagree": 0}, "on_each_pair's_order": {"agree": 5, "disagree": 0, "too_close_to_tell": 1}}, "LAK against HSE06": {"on_each_member's_sign": {"agree": 4, "disagree": 0}, "on_each_pair's_order": {"agree": 5, "disagree": 0, "too_close_to_tell": 1}, "mean_difference": -0.0175, "mean_absolute_difference_as_percent_of_the_mean_size": 10.0, "mean_absolute_difference_in_changes_between_members_as_percent_of_their_mean_size": 14.8}, "r²SCAN against HSE06": {"on_each_member's_sign": {"agree": 4, "disagree": 0}, "on_each_pair's_order": {"agree": 5, "disagree": 0, "too_close_to_tell": 1}, "mean_difference": -0.0175, "mean_absolute_difference_as_percent_of_the_mean_size": 10.0, "mean_absolute_difference_in_changes_between_members_as_percent_of_their_mean_size": 14.8}, "PBEsol against HSE06": {"on_each_member's_sign": {"agree": 2, "disagree": 0}, "on_each_pair's_order": {"agree": 1, "disagree": 0}, "mean_difference": -0.005, "mean_absolute_difference_as_percent_of_the_mean_size": 11.6, "mean_absolute_difference_in_changes_between_members_as_percent_of_their_mean_size": 20.0}}}]}